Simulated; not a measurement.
{"title": "The residual resistivity of amorphous Ir65Si35", "composition, at.%": {"Ir": 65.0, "Si": 35.0}, "series": ["The residual resistivity of amorphous Ir–Si"], "method": "The Kubo–Greenwood formula, summed by our own script on the levels and velocities of plane-wave PAW DFT in VASP 6.6.1, in r²SCAN, PBEsol and LDA, all on structures that PBEsol relaxed at 400 eV on 2×2×2 k-points. Each method has one self-consistent run on each cell, on 8 other inequivalent k-points, at 400 eV, with a Gaussian smearing of 0.1 eV and the PBE PAW datasets Si and Ir. The runs have no spin, and no moments were tried. A periodic cell conducts perfectly by itself, so each one's conductivity, as a mean over directions, was summed with an added scattering rate η of 0.1 to 0.5 eV (a Lorentzian's half width), and fitted to 1/(ρ + aη) + cη. The result is the cells' mean ρ, and the extrapolation is our own. The atoms are at rest, so it leaves out phonons, as well as grain boundaries, surfaces, spin–orbit coupling and localisation beyond the cell.", "structures found by": "Three glasses of 140 atoms in a cube were quenched on the learned potential PET-MAD-XS, which has no spin, with every mass set to 40 u. Each random packing was held at 4200 K for 4 ps, cooled to 1260 K at a fixed volume, in 20 ps, and then further at zero pressure. The learned potential PET-MAD relaxed its atoms, and PBEsol then relaxed those and its volume. That is a far faster quench than any real one, and a deposited film may be less dense, differently ordered, partly crystalline or of several phases.", "our tests": "We haven't tested the size of the glass's cell, or the speed of its quench.", "lab check": "This method missed its lab check on glasses. r²SCAN (or PBEsol, for one with moments) was off by a factor of 1.5 on average, where our limit for passing is 1.35, against the measured resistivities of 14 amorphous alloys of transition metals with Si, Al or N. It was too low for 12 of them, and sevenfold too low for the richest in Si. It also put two of Ti with Si in the wrong order, among three pairs that differ only in composition. All were of two elements, only one had N, and none had Cu, Ru, Rh, Ir, B, C, O or two transition metals.", "doubts": ["Some of these results are doubtful; see the notes after them."], "results": {"r²SCAN": {"the residual resistivity, in µΩ·cm": 215, "the same from each cell alone, µΩ·cm": [213, 228, 206], "the same from η of 0.2 to 0.6 eV, µΩ·cm": 210, "states at the Fermi level, per eV and atom": 0.51}, "PBEsol": {"the residual resistivity, in µΩ·cm": 206, "the same from each cell alone, µΩ·cm": [205, 215, 198], "the same from η of 0.2 to 0.6 eV, µΩ·cm": 201, "states at the Fermi level, per eV and atom": 0.56}, "LDA": {"the residual resistivity, in µΩ·cm": 202, "the same from each cell alone, µΩ·cm": [202, 210, 195], "the same from η of 0.2 to 0.6 eV, µΩ·cm": 198, "states at the Fermi level, per eV and atom": 0.56}}, "the methods' range, as % of their mean": 6, "each element's rough share of the states at the Fermi level within the atoms' spheres, in r²SCAN, %": {"Ir": 97, "Si": 3}, "the relaxed cells, in PBEsol": {"density, g/cm³": 15.9, "shortest and typical distance from an atom of the first element to the nearest of the second, Å": {"Si–Si": [2.52, 2.83], "Si–Ir": [2.28, 2.36], "Ir–Ir": [2.54, 2.69]}}, "the first cell": {"vectors, Å": [[12.544, 0.0, 0.0], [0.0, 12.544, 0.0], [0.0, 0.0, 12.544]], "atoms, Å": [["Si", 0.34, 11.87, 0.66], ["Si", 2.44, 5.56, 6.89], ["Si", 5.25, 12.38, 1.21], ["Si", 5.34, 8.91, 7.5], ["Si", 9.37, 3.56, 8.04], ["Si", 12.45, 3.6, 7.81], ["Si", 3.93, 3.49, 4.69], ["Si", 7.87, 9.65, 7.19], ["Si", 1.7, 11.51, 8.57], ["Si", 5.41, 8.8, 1.55], ["Si", 10.76, 1.71, 1.43], ["Si", 7.46, 6.59, 10.47], ["Si", 12.16, 2.55, 10.5], ["Si", 8.4, 10.22, 2.26], ["Si", 3.28, 1.04, 10.4], ["Si", 7.1, 1.76, 10.8], ["Si", 7.65, 5.83, 6.36], ["Si", 8.89, 12.22, 4.41], ["Si", 5.99, 1.87, 2.76], ["Si", 10.49, 5.91, 11.92], ["Si", 5.81, 0.67, 7.61], ["Si", 8.43, 3.62, 12.36], ["Si", 2.38, 10.08, 0.04], ["Si", 9.17, 9.89, 10.95], ["Si", 7.47, 2.07, 6.04], ["Si", 3.07, 6.52, 2.08], ["Si", 1.15, 0.82, 3.94], ["Si", 1.4, 8.82, 6.77], ["Si", 10.71, 7.23, 8.39], ["Si", 0.84, 5.32, 3.1], ["Si", 3.7, 11.93, 4.75], ["Si", 12.38, 9.74, 1.99], ["Si", 11.25, 2.94, 5.1], ["Si", 10.77, 7.68, 4.8], ["Si", 5.92, 10.32, 4.77], ["Si", 2.8, 2.55, 1.15], ["Si", 12.08, 9.41, 11.28], ["Si", 3.68, 3.88, 10.49], ["Si", 6.21, 5.88, 3.77], ["Si", 2.84, 9.45, 4.5], ["Si", 8.03, 6.6, 1.3], ["Si", 9.3, 0.13, 12.06], ["Si", 5.95, 4.59, 12.33], ["Si", 6.19, 10.5, 10.68], ["Si", 0.34, 4.91, 11.52], ["Si", 12.11, 11.59, 5.31], ["Si", 9.61, 12.17, 8.23], ["Si", 9.46, 3.93, 3.17], ["Si", 2.39, 6.51, 11.0], ["Ir", 9.69, 1.2, 6.02], ["Ir", 9.78, 8.23, 2.75], ["Ir", 4.2, 4.68, 8.4], ["Ir", 10.13, 5.73, 1.75], ["Ir", 3.65, 7.84, 0.06], ["Ir", 7.12, 8.09, 2.91], ["Ir", 9.64, 7.58, 10.54], ["Ir", 0.21, 1.6, 6.33], ["Ir", 2.1, 8.86, 10.51], ["Ir", 5.25, 2.26, 9.49], ["Ir", 5.16, 5.46, 6.0], ["Ir", 8.66, 6.2, 4.18], ["Ir", 4.6, 3.74, 2.35], ["Ir", 10.93, 1.82, 8.53], ["Ir", 10.88, 3.62, 12.41], ["Ir", 9.92, 9.49, 8.51], ["Ir", 5.5, 0.18, 11.35], ["Ir", 4.77, 8.73, 9.83], ["Ir", 1.47, 4.9, 9.44], ["Ir", 3.6, 11.19, 10.17], ["Ir", 7.51, 11.87, 6.43], ["Ir", 7.19, 4.19, 10.33], ["Ir", 1.95, 3.11, 3.4], ["Ir", 3.46, 0.63, 8.05], ["Ir", 11.56, 0.84, 11.93], ["Ir", 4.45, 7.81, 3.58], ["Ir", 8.26, 1.93, 3.54], ["Ir", 6.38, 7.91, 5.63], ["Ir", 6.93, 3.95, 7.58], ["Ir", 1.17, 6.69, 0.62], ["Ir", 8.22, 9.71, 4.69], ["Ir", 4.97, 6.07, 10.58], ["Ir", 4.71, 10.38, 0.01], ["Ir", 0.66, 1.41, 1.67], ["Ir", 10.51, 10.73, 3.45], ["Ir", 9.07, 7.7, 6.5], ["Ir", 2.95, 5.64, 4.28], ["Ir", 0.94, 4.03, 1.0], ["Ir", 3.08, 7.05, 8.71], ["Ir", 12.07, 11.99, 7.73], ["Ir", 6.33, 3.57, 4.51], ["Ir", 7.38, 4.18, 1.87], ["Ir", 4.33, 10.56, 2.92], ["Ir", 7.22, 1.53, 0.72], ["Ir", 6.81, 11.87, 3.09], ["Ir", 0.51, 9.61, 4.27], ["Ir", 3.13, 9.66, 8.04], ["Ir", 8.05, 11.93, 10.19], ["Ir", 10.77, 10.73, 0.54], ["Ir", 12.39, 7.05, 10.56], ["Ir", 11.2, 7.99, 0.44], ["Ir", 8.73, 5.77, 8.62], ["Ir", 10.03, 10.95, 6.25], ["Ir", 5.6, 0.83, 5.04], ["Ir", 5.59, 6.25, 1.45], ["Ir", 3.41, 5.03, 0.17], ["Ir", 1.92, 11.25, 6.09], ["Ir", 2.21, 3.01, 7.63], ["Ir", 3.51, 7.7, 6.07], ["Ir", 8.0, 1.42, 8.34], ["Ir", 11.33, 0.84, 3.82], ["Ir", 4.72, 2.62, 12.31], ["Ir", 10.99, 5.27, 6.99], ["Ir", 0.76, 4.36, 5.66], ["Ir", 10.87, 11.36, 10.26], ["Ir", 3.79, 0.86, 2.77], ["Ir", 9.24, 0.07, 1.92], ["Ir", 9.07, 3.87, 5.56], ["Ir", 2.85, 0.16, 0.18], ["Ir", 2.11, 8.87, 2.09], ["Ir", 8.56, 8.79, 0.4], ["Ir", 2.77, 1.45, 5.5], ["Ir", 6.07, 6.73, 8.28], ["Ir", 0.98, 11.36, 10.99], ["Ir", 4.73, 2.75, 6.79], ["Ir", 12.31, 7.44, 2.77], ["Ir", 0.14, 9.62, 8.95], ["Ir", 0.88, 7.07, 5.24], ["Ir", 0.46, 6.93, 7.94], ["Ir", 7.42, 11.36, 0.35], ["Ir", 11.17, 4.54, 9.7], ["Ir", 11.72, 3.35, 2.73], ["Ir", 9.36, 2.12, 10.71], ["Ir", 7.44, 8.93, 9.45], ["Ir", 11.25, 5.41, 4.39], ["Ir", 4.86, 11.19, 6.73], ["Ir", 0.99, 1.2, 9.1], ["Ir", 1.87, 2.7, 11.33], ["Ir", 6.23, 8.06, 11.9], ["Ir", 1.73, 11.5, 2.5], ["Ir", 11.65, 8.93, 6.52]]}, "notes_on_the_results": {"doubts": ["A relaxation stopped early, with forces of up to 0.12 eV/Å and pressures of up to 0.1 GPa."]}, "run_times": ["melting and quenching, on the learned potential PET-MAD-XS, 3 runs (140 atoms): 655 to 1,182 s each on 4 vCPUs (AMD EPYC, Intel Xeon).", "relaxations with the learned potential PET-MAD, and not DFT, 3 runs (140 atoms): 19 to 43 s each on 4 vCPUs (AMD EPYC, Intel Xeon).", "PBEsol relaxation, in VASP, 8 runs (140 atoms): 416 to 3,215 s each on 32 vCPUs (AMD EPYC, Intel Xeon).", "r²SCAN single point with optical matrix elements, in VASP, 3 runs (140 atoms): 942 to 2,129 s each on 32 vCPUs (AMD EPYC, Intel Xeon).", "PBEsol single point with optical matrix elements, in VASP, 3 runs (140 atoms): 880 to 1,364 s each on 32 vCPUs (AMD EPYC, Intel Xeon).", "LDA single point with optical matrix elements, in VASP, 3 runs (140 atoms): 680 to 1,408 s each on 32 vCPUs (AMD EPYC)."]}